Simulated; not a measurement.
{"formula": "MgNiIr2", "space_group": "C2/m", "property": "Mössbauer parameters", "of": {"nucleus": "193Ir"}, "method": {"name": "r²SCAN", "program": "dft", "known_error": "These runs use the DFT code's usual PAW data, as the ground state did."}, "notes": ["The hyperfine field rests on the calculated magnetic order, leaves out its orbital and dipolar parts, which can be as large, and isn't given as a value. It has hardly been tested at this nucleus, and may be several times off.", "Spin–orbit coupling is left out, which can move the gradients at and beside Ir. In our tests it moved some heavy elements' by next to nothing, and Bi's in Bi₂Se₃ by over half.", "The gradients are those of the magnetic state, whose order, uneven filling of the orbitals or slight distortion can give a site a gradient or an asymmetry that the structure's symmetry forbids.", "The remaining notes are on the crystal's structure and ground state.", "r²SCAN can give a metal moments that are too large, or that the real one lacks, and can choose the wrong order."], "caution": "The crystal's structure or ground state is in some doubt; see the notes after the results.", "structure": {"cell": {"a": 8.751, "b": 2.731, "c": 4.709, "beta": 100.98}, "sites": [["Mg", "2a", 0, 0, 0], ["Ni", "2d", 0, 0.5, 0.5], ["Ir", "4i", 0.2424, 0, 0.7354]], "relaxed_in": "r²SCAN", "starting_structure": "a calculated one from the Alexandria database"}, "values": {"sites": {"Ir": {"isomer_shift_mm_per_s": 0.44, "quadrupole_splitting_mm_per_s": 0.98, "Vzz_1e21_V_per_m2": 6.13, "asymmetry": 0.49, "Vzz_axis": "along a", "contact_hyperfine_field_T": null}}}, "ground_state": {"method": "r²SCAN", "program": "dft", "energy_above_hull_meV_per_atom": 108, "magnetic_order": "ferromagnetic", "kind_of_order_is_decided_in_this_method": false}, "notes_on_the_results": {"notes": ["The parameters are for atoms at rest. Velocities are for the γ ray of 73 keV. The splitting has the sign of eQVzz, for the ground level's tabulated quadrupole moment Q of +751 mb (Stone, IAEA, INDC(NDS)-0833, 2021).", "At Ir the calculation gives a contact hyperfine field of −5.3 T, counted as positive along the crystal's net spin moment.", "By Löwdin's projections in the DFT code, Ir's d orbitals hold 8.15 electrons, and dxy + dx²−y² − (dxz + dyz)/2 − dz² is −0.36, with z along the axis of Vzz. These counts move charge from anions to cations, so they compare only between sites with like neighbours, and to about 0.03 electron. A positive imbalance makes Vzz more positive, but uneven p orbitals, which aren't counted, often outweigh it.", "The isomer shift is against Ir metal, from the density at the nucleus by a straight line that is fitted to the measured shifts of 7 sites. So few sites make the known error itself unsure, and five of them are complex ions, which we calculated in salts of our own choice.", "The remaining notes are on the crystal's structure and ground state.", "The magnetic order is undecided, since the lowest states are too close to rank with confidence."]}, "run_times": {"this_property": ["r²SCAN single point with electric field gradients (4 atoms, 19,000 k-points, spin-polarised): 5.5 min on 16 vCPUs (Intel Xeon).", "r²SCAN single point with electric field gradients on a coarser k-mesh as a check (4 atoms, 7,776 k-points, spin-polarised): 2.5 min on 16 vCPUs (Intel Xeon).", "r²SCAN single point (4 atoms, 4,320 k-points, spin-polarised): 87 s on 16 vCPUs (Intel Xeon).", "Together these used 2.5 vCPU-hours."]}}